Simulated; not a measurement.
{"formula": "MgMnO2", "space_group": "P2_1/m", "property": "refractive index and optical absorption", "method": {"name": "r²SCAN+U by independent particles, moved to HSE06's gap, without excitons, local fields, phonons or spin–orbit coupling", "program": "dft", "known_error": "We have no test on magnets, and in our tests on 54 other crystals with direct gaps over 1.2 eV, it missed the refractive index measured below the gap by 3% on average."}, "notes": ["In a magnet one shift for all transitions is crude, and those within an ion's own shell, which colour many such crystals, are missing. Its magnetic order, with its orbitals, has less symmetry than the given structure, and so adds to any difference between polarisations. Domains, or warmth, would average that part out.", "The onsets share the error of HSE06's gap. In our tests on eight chalcogenides of divalent manganese, HSE06 missed the measured gap by 0.3 eV on average, and was about 1 eV too narrow in the one oxide.", "The remaining notes are on the crystal's structure and ground state.", "A non-collinear magnetic order, of which none was calculated, may be lower.", "In our tests on oxides of divalent Mn or Ni, the gap in r²SCAN with a U was mostly too narrow, by up to 1.8 eV.", "r²SCAN+U can choose the wrong magnetic order, or give one to a crystal that really has none."], "caution": "The crystal's structure or ground state is in some doubt; see the notes after the results.", "structure": {"cell": {"a": 7.499, "b": 3.045, "c": 7.55, "beta": 109.65}, "sites": [["Mg", "2e", 0.0622, 0.25, 0.1827], ["Mg", "2e", 0.3106, 0.25, 0.9401], ["Mn", "2e", 0.5604, 0.25, 0.6908], ["Mn", "2e", 0.8156, 0.25, 0.4352], ["O", "2e", 0.0617, 0.25, 0.7018], ["O", "2e", 0.3053, 0.25, 0.4302], ["O", "2e", 0.5647, 0.25, 0.1749], ["O", "2e", 0.8171, 0.25, 0.9419]], "relaxed_in": "r²SCAN+U (U = 1.7 eV on Mn)", "starting_structure": "a calculated one from the Materials Project"}, "values": {"refractive_index_at_long_wavelengths": 1.89, "electronic_permittivity": 3.58, "refractive_index_at_589_nm": 1.93, "refractive_index_at_589_nm_by_polarisation": {"at 44° from a": 1.91, "along b": 1.93, "at 24° from c": 1.94}, "birefringence_at_long_wavelengths": 0.021, "birefringence_at_589_nm": 0.024, "abbe_number": 37, "onset_of_direct_absorption_at_1_per_μm_eV": 4.46, "onset_above_band_gap_eV": 0.78, "onset_of_direct_absorption_at_10_per_μm_eV": 5.15, "direct_absorption_at_589_nm_per_μm": 0, "efficiency_of_an_ideal_solar_cell_0.5_μm_thick_by_direct_absorption_percent": 0.0}, "ground_state": {"method": "r²SCAN+U", "program": "dft", "energy_above_hull_meV_per_atom": 19, "magnetic_order": "antiferromagnetic"}, "notes_on_the_results": {"notes": ["Every transition is moved up by 0.85 eV, which makes the least direct gap 3.76 eV, as in HSE06. The band gap in HSE06 is 3.69 eV, and without phonons nothing is absorbed between the two.", "The transition across r²SCAN+U's least direct gap is forbidden or nearly so: its Kane energy 2|p|²/m is under 0.01 eV. The first transition at that point whose mean Kane energy is 1 eV or more lies 1.75 eV higher.", "Direct absorption that is under 1 per μm, but can still matter in a thick piece, begins at the least direct gap of 3.76 eV.", "Some polarisation reaches 1 per μm at 4.42 eV, and at 4.56 eV all of them do, a spread of 0.15 eV. The first polarisation lies at 21° from c and the last at 33° from a, 84° apart.", "Up to 11 eV, the mean ε₂, smoothed by 0.1 eV, has peaks of 1.1 at 5.3 eV, 4.1 at 7.0 eV, 3.8 at 8.0 eV and 3.3 at 9.5 eV.", "The remaining notes are on the crystal's structure and ground state.", "In its magnetic order, a distortion shifts atoms by up to 0.03 Å, which is averaged out in the structure that is given."]}, "run_times": {"this_property": ["HSE06 single point with band energies (32 atoms, 24 k-points, bands at 6 k-points, spin-polarised): 4.5 min on 16 vCPUs (Intel Xeon).", "r²SCAN+U single point with independent-particle optics (32 atoms, 120 k-points, 60-point k-mesh for the optics, 267 bands, k·p interpolation between the k-points, spin-polarised): 3.8 min on 16 vCPUs (Intel Xeon).", "r²SCAN+U single point with independent-particle optics (32 atoms, 120 k-points, 1 k-point for the optics, 86 empty bands, spin-polarised): 3.1 min on 16 vCPUs (Intel Xeon).", "Together these used 3.0 vCPU-hours."]}}